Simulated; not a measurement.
{"molecule": "ZrCl2(NEtMe)", "what": "How dichloro(ethylmethylamido)zirconium ionises, takes up an electron and breaks into ions, in the gas", "formula": "C3H8Cl2NZr", "ligands": {"NEtMe": "ethylmethylamido"}, "about": "Each species is calculated as one molecule in vacuum, in its lowest form found. Molecules are chosen to fill series, and some have never been made.", "series": ["The ions of MCl2(NEtMe), in the gas", "The ions of ZrCl2X, in the gas", "The ions of ZrClₙ(NEtMe), in the gas", "The ions of ZrCl₃₋ₙ(NEtMe)ₙ, in the gas", "Ions by the loss of Cl from MCl2(NEtMe), in the gas", "Ions by the loss of Cl from ZrCl2X, in the gas", "Ions by the loss of NEtMe from MCl2(NEtMe), in the gas", "Ions by the loss of X from ZrCl2X, in the gas", "Ions by the loss of NEtMe from ZrClₙ(NEtMe), in the gas"], "method": {"program": "PySCF 2.15.1, with density fitting. Our own code converges most of its orbitals, by direct minimisation, moves the atoms, and does some of its sums in a faster order.", "structures": "Relaxed in ωB97X-D3(BJ) and def2-TZVP (def2-SVP on C and H past 12 atoms), with core potentials beyond Kr, and with diffuse s and p functions for an anion. Differences of its forces gave the harmonic vibrations. Hirshfeld's charges and spins rest on spherical, spin-restricted Hartree–Fock atoms in their ground configurations, with fractional fillings.", "search": "A neutral's shapes, conformers and spins were searched with the learned potential OrbMol-v2, and then with DFT. Each ion was relaxed in its likely spins, first in def2-SVP, from the neutral's structure, from forms that the potential proposed and, with up to 8 atoms, from stretched and bent ones. It's the lowest form that any start reached, even if its bonds changed. Other isomers weren't searched for, and may lie lower. For ZrCl2(NEtMe)⁺, a low form with other bonds that the search had passed over was then tried in ωB97M-V. Whatever its spin, such a further form is given only if, with the shared terms, it's over 0.05 eV below the first in ωB97M-V, and below it in another functional too.", "energies": "Differences of single points on those structures, with all electrons and scalar relativity (X2C), in x2c-TZVPPall with diffuse s, p and d functions (on H, x2c-TZVPall with a diffuse s). Each electronic state is the lowest found in ωB97X-D3(BJ), and the other methods start from it. Open shells are unrestricted, and so is a singlet where that was found to lower it. The main method is ωB97M-V, whose VV10 term is added after convergence, and B2GP-PLYP is a double hybrid. Each species has the spin that is lowest in ωB97M-V, unless all three other functionals put another lower. PBE0, and r²SCAN more so, tend to spread a hole or an extra electron too widely, which makes such ions too stable. An anion counts only if it holds its electron, in ωB97M-V and at its own structure, since the energy of one that doesn't depends on the basis.", "CCSD(T)": "On BHandHLYP's determinant of the same state, in x2c-QZVPPall with diffuse s to f functions (on H, x2c-TZVPPall with diffuse s and p). The empty orbitals are cut to the natural ones with fillings over about 10⁻⁴, and MP2 adds the rest. The valence is correlated, with the outer core of groups 1 to 12 and the filled d shell of groups 13 and 14. It isn't extrapolated to a complete basis.", "shared_terms": "Every method's value includes the same spin–orbit shift, from two-component X2C with Boettger's screening, in a split-valence basis, with 30% exact and 70% non-collinear Slater exchange, whose spin part is scaled where a transition metal's spin would otherwise change. In tests that scaling itself lowered a state by up to 0.14 eV (2% of an ionisation energy), and which states had it isn't recorded. The shift can also miss much of a degenerate level's lowering, which matters most in small radicals of heavy metals. Adiabatic values and thresholds are for 0 K, with the same unscaled zero-point energies. Vertical ones have none. An affinity is positive where the anion lies below the neutral.", "neutrals_whose_search_was_refined_in_PBE0-D3(BJ)_in_dft": ["ZrCl2(NEtMe)", "ZrCl2", "NEtMe"]}, "checks_against_measurements": ["On 24 measured vertical ionisation energies of transition metals' compounds (d⁰ and d¹⁰ halides and oxides, metallocenes and two carbonyls), ωB97M-V is off by a mean of 0.22 eV (2.3%), which passes the limit of 5% that was set beforehand, as do its trends. It had no case like this one, so this counts as unchecked.", "On 23 measured adiabatic ionisation energies of transition metals' compounds (small oxides, carbonyls, Cp compounds and three monofluorides), ωB97M-V is off by a mean of 0.22 eV (2.9%), which passes the limit of 5% that was set beforehand, as do its trends. It had no case like this one, so this counts as unchecked.", "On 36 measured adiabatic electron affinities of transition metals' compounds (mostly oxides and carbonyls, with only two halides), ωB97M-V is off by a mean of 0.20 eV (9.8%), which passes the limit of 12% that was set beforehand, as do its trends. It had no case like this one, so this counts as unchecked.", "On 14 measured vertical detachment energies (two thirds of them of metal halides' closed-shell anions), ωB97M-V is off by a mean of 0.13 eV (2.7%), but that is too few to judge. It gave no value for 1 more. Its mean signed error is -2.0%, and its largest is 0.22 eV. Its differences between related molecules are 17% off, and 5 of the 5 that are clearly not zero have the right sign. The other methods' mean errors are PBE0-D3(BJ) 11.1% on 14, r²SCAN-D4 15.0% on 14, B2GP-PLYP-D3(BJ) 5.4% on 14, CCSD(T) 1.2% on 14.", "On 16 measured thresholds of dissociative ionisation (of halomethanes, three hydrides and three carbonyls), ωB97M-V is off by a mean of 0.25 eV (2.1%), which passes the limit of 3% that was set beforehand, as do its trends. It had no case like this one, so this counts as unchecked.", "Vertical affinities and the other thresholds have no check of their own."], "check_of_the_search": "120 of these molecules, of up to 25 atoms, were drawn at random and calculated again from other starts, with twice the search. Of 63 main-group ones, 59 kept their ionisation energies and adiabatic affinity within 0.05 eV (about 0.5% of an ionisation energy), and in 1 a value changed by over 0.2 eV or only one search found the ion. Of 57 with a transition metal, 54 kept their ionisation energies and adiabatic affinity within 0.05 eV (about 0.5% of an ionisation energy), and in none a value changed by over 0.2 eV or only one search found the ion.", "check_in_a_second_code": "Psi4 1.11 repeated ωB97M-V's single points for 56 small molecules drawn at random, from its own first guess and with no search for the electronic state. Of 99 adiabatic ionisation energies and affinities, 88 agree within 0.02 eV (about 0.2% of an ionisation energy, or 1% of an affinity), and 9 differ by over 0.1 eV. In 8 of those Psi4's total energies are the higher, as they would be if it stopped in a higher state. The median difference is 0.3 meV. ", "doubts": ["Some of these results are doubtful; see the notes after them."], "ionisation": {"vertical_ionisation_energy": {"eV": {"ωB97M-V": 6.89, "PBE0-D3(BJ)": 6.86, "r²SCAN-D4": 6.83, "B2GP-PLYP-D3(BJ)": 6.8, "CCSD(T)": 6.87}, "agreement": "They agree on its sign, and span 0.09 eV (1% of ωB97M-V's).", "of_which_eV": {"spin–orbit": 0.0}}, "adiabatic_ionisation_energy": {"the_ion_is": "rearranged", "eV": {"ωB97M-V": 6.59, "PBE0-D3(BJ)": 6.54, "r²SCAN-D4": 6.54, "B2GP-PLYP-D3(BJ)": 6.51, "CCSD(T)": 6.59}, "agreement": "They agree on its sign, and span 0.08 eV (1% of ωB97M-V's).", "of_which_eV": {"zero-point": 0.01, "spin–orbit": 0.0}}, "the_ion's_relaxation_from_the_neutral's_structure_in_ωB97M-V_eV": -0.31, "the_orbital_that_is_emptied_in_ωB97M-V": {"percent_on": {"Zr 4d": 70, "Zr 5s": 25, "beyond the free atoms' filled and partly filled shells": 4}, "rms_radius_Å": 1.6, "without_that_electron_it_is_a": "singlet"}, "notes": ["ZrCl2(NEtMe)⁺ has 1 new Zr–C contact at a bonding distance (2.51 Å).", "A spectrum is unlikely to show the adiabatic value, since that form is so unlike the neutral, and a barrier may lie between them.", "In the search's def2-SVP, the lowest form with the neutral's bonds is a singlet 0.3 eV higher, which may not be a minimum."]}, "attachment": {"vertical_electron_affinity": {"eV": {"ωB97M-V": 0.71, "PBE0-D3(BJ)": 0.59, "r²SCAN-D4": 0.55, "B2GP-PLYP-D3(BJ)": 0.73, "CCSD(T)": 0.83}, "agreement": "They agree on its sign, and span 0.28 eV (39% of ωB97M-V's).", "of_which_eV": {"spin–orbit": 0.0}}, "adiabatic_electron_affinity": {"eV": {"ωB97M-V": 0.82, "PBE0-D3(BJ)": 0.66, "r²SCAN-D4": 0.62, "B2GP-PLYP-D3(BJ)": 0.79, "CCSD(T)": 0.91}, "agreement": "They agree on its sign, and span 0.29 eV (35% of ωB97M-V's).", "of_which_eV": {"zero-point": 0.04, "spin–orbit": 0.0}}, "anion's_vertical_detachment_energy": {"eV": {"ωB97M-V": 0.86, "PBE0-D3(BJ)": 0.72, "r²SCAN-D4": 0.66, "B2GP-PLYP-D3(BJ)": 0.83, "CCSD(T)": 0.95}, "agreement": "They agree on its sign, and span 0.29 eV (34% of ωB97M-V's).", "of_which_eV": {"spin–orbit": 0.0}}, "the_ion's_relaxation_from_the_neutral's_structure_in_ωB97M-V_eV": -0.08, "the_extra_electron's_orbital_in_the_relaxed_anion_in_ωB97M-V": {"percent_on": {"Zr 4d": 62, "Zr 5s": 34}, "rms_radius_Å": 2.1, "without_that_electron_it_is_a": "doublet"}}, "breaking": {"a_threshold_is": "The least energy that an electron has to bring, for two parts at rest in their lowest forms. An ion can appear later than that, since no barrier or rate of breaking is calculated, and attachment happens only at the molecule's resonances, which aren't calculated either. A negative threshold means that the step gives out energy. To break a bond into neutrals or an ion pair, an electron usually has to excite the molecule first, which can take several eV more than the energy given. Only the breaks that are listed were calculated, and another, such as one within a ligand or the loss of H2 or HX, may need less.", "breaks": [{"parts": [{"species": "ZrCl(NEtMe)", "name": "chloro(ethylmethylamido)zirconium", "spins": {"ZrCl(NEtMe)": "triplet", "ZrCl(NEtMe)⁺": "doublet", "ZrCl(NEtMe)⁻": "doublet"}, "in_ωB97M-V_eV": {"adiabatic ionisation energy, to ZrCl(NEtMe)⁺ (rearranged)": 5.79, "adiabatic electron affinity": 0.89}, "notes": ["ZrCl(NEtMe)⁺ has 1 new Zr–C contact at a bonding distance (2.51 Å).", "In the search's def2-SVP, the lowest form with the neutral's bonds is a doublet 0.4 eV higher, which may not be a minimum."]}, {"species": "Cl", "name": "chlorine atom", "spins": {"Cl": "doublet", "Cl⁺": "triplet", "Cl⁻": "singlet"}, "in_ωB97M-V_eV": {"adiabatic ionisation energy": 12.99, "adiabatic electron affinity": 3.59}}], "thresholds": [{"bond dissociation energy at 0 K": "ZrCl2(NEtMe) → ZrCl(NEtMe) + Cl", "eV": {"ωB97M-V": 5.45, "PBE0-D3(BJ)": 5.34, "r²SCAN-D4": 5.38, "B2GP-PLYP-D3(BJ)": 5.46, "CCSD(T)": 5.46}, "agreement": "They agree on its sign, and span 0.12 eV (2% of ωB97M-V's).", "of_which_eV": {"zero-point": -0.04, "spin–orbit": -0.05}}, {"dissociative ionisation": "e⁻ + ZrCl2(NEtMe) → ZrCl(NEtMe)⁺ (rearranged) + Cl + 2 e⁻", "eV": {"ωB97M-V": 11.25, "PBE0-D3(BJ)": 11.18, "r²SCAN-D4": 11.23, "B2GP-PLYP-D3(BJ)": 11.22, "CCSD(T)": 11.25}, "agreement": "They agree on its sign, and span 0.07 eV (1% of ωB97M-V's).", "of_which_eV": {"zero-point": -0.03, "spin–orbit": -0.04}, "dissociation_energy_of_ZrCl2(NEtMe)⁺_into_these_in_ωB97M-V_eV": 4.66}, {"dissociative ionisation": "e⁻ + ZrCl2(NEtMe) → ZrCl(NEtMe) + Cl⁺ + 2 e⁻", "eV": {"ωB97M-V": 18.44, "PBE0-D3(BJ)": 18.31, "r²SCAN-D4": 18.41, "B2GP-PLYP-D3(BJ)": 18.34, "CCSD(T)": 18.36}, "agreement": "They agree on its sign, and span 0.13 eV (1% of ωB97M-V's).", "of_which_eV": {"zero-point": -0.04, "spin–orbit": -0.02}, "dissociation_energy_of_ZrCl2(NEtMe)⁺_into_these_in_ωB97M-V_eV": 11.85}, {"dissociative attachment": "e⁻ + ZrCl2(NEtMe) → ZrCl(NEtMe)⁻ + Cl", "eV": {"ωB97M-V": 4.56, "PBE0-D3(BJ)": 4.66, "r²SCAN-D4": 4.69, "B2GP-PLYP-D3(BJ)": 4.66, "CCSD(T)": 4.48}, "agreement": "They agree on its sign, and span 0.21 eV (5% of ωB97M-V's).", "of_which_eV": {"zero-point": -0.08, "spin–orbit": -0.06}, "dissociation_energy_of_ZrCl2(NEtMe)⁻_into_these_in_ωB97M-V_eV": 5.39}, {"dissociative attachment": "e⁻ + ZrCl2(NEtMe) → ZrCl(NEtMe) + Cl⁻", "eV": {"ωB97M-V": 1.87, "PBE0-D3(BJ)": 1.82, "r²SCAN-D4": 1.81, "B2GP-PLYP-D3(BJ)": 1.95, "CCSD(T)": 1.93}, "agreement": "They agree on its sign, and span 0.14 eV (7% of ωB97M-V's).", "of_which_eV": {"zero-point": -0.04, "spin–orbit": -0.01}, "dissociation_energy_of_ZrCl2(NEtMe)⁻_into_these_in_ωB97M-V_eV": 2.69}, {"ion pair": "e⁻ + ZrCl2(NEtMe) → ZrCl(NEtMe)⁺ (rearranged) + Cl⁻ + e⁻", "eV": {"ωB97M-V": 7.66, "PBE0-D3(BJ)": 7.66, "r²SCAN-D4": 7.66, "B2GP-PLYP-D3(BJ)": 7.71, "CCSD(T)": 7.72}, "agreement": "They agree on its sign, and span 0.06 eV (1% of ωB97M-V's).", "of_which_eV": {"zero-point": -0.03, "spin–orbit": 0.0}}]}, {"parts": [{"species": "ZrCl2", "name": "zirconium dichloride", "spins": {"ZrCl2": "triplet", "ZrCl2⁺": "doublet", "ZrCl2⁻": "doublet"}, "in_ωB97M-V_eV": {"adiabatic ionisation energy": 7.2, "adiabatic electron affinity": 1.56}}, {"species": "NEtMe", "name": "ethylmethylaminyl radical", "spins": {"NEtMe": "doublet", "NEtMe⁺": "singlet", "NEtMe⁻": "singlet"}, "in_ωB97M-V_eV": {"adiabatic ionisation energy, to NEtMe⁺ (rearranged)": 5.19, "adiabatic electron affinity": 0.57}, "notes": ["NEtMe⁺ has 1 stretched or broken C–H bond (1.97 Å) and 1 new N–H contact at a bonding distance (1.02 Å).", "In the search's def2-SVP, the lowest form with the neutral's bonds is a triplet 3.6 eV higher, which may not be a minimum."]}], "thresholds": [{"bond dissociation energy at 0 K": "ZrCl2(NEtMe) → ZrCl2 + NEtMe", "eV": {"ωB97M-V": 4.07, "PBE0-D3(BJ)": 4.0, "r²SCAN-D4": 3.95, "B2GP-PLYP-D3(BJ)": 4.22, "CCSD(T)": 4.26}, "agreement": "They agree on its sign, and span 0.31 eV (8% of ωB97M-V's).", "of_which_eV": {"zero-point": -0.13, "spin–orbit": -0.01}}, {"dissociative ionisation": "e⁻ + ZrCl2(NEtMe) → ZrCl2⁺ + NEtMe + 2 e⁻", "eV": {"ωB97M-V": 11.28, "PBE0-D3(BJ)": 11.22, "r²SCAN-D4": 11.15, "B2GP-PLYP-D3(BJ)": 11.45, "CCSD(T)": 11.52}, "agreement": "They agree on its sign, and span 0.37 eV (3% of ωB97M-V's).", "of_which_eV": {"zero-point": -0.11, "spin–orbit": 0.0}, "dissociation_energy_of_ZrCl2(NEtMe)⁺_into_these_in_ωB97M-V_eV": 4.69}, {"dissociative ionisation": "e⁻ + ZrCl2(NEtMe) → ZrCl2 + NEtMe⁺ (rearranged) + 2 e⁻", "eV": {"ωB97M-V": 9.27, "PBE0-D3(BJ)": 9.28, "r²SCAN-D4": 9.31, "B2GP-PLYP-D3(BJ)": 9.39, "CCSD(T)": 9.48}, "agreement": "They agree on its sign, and span 0.21 eV (2% of ωB97M-V's).", "of_which_eV": {"zero-point": 0.0, "spin–orbit": -0.01}, "dissociation_energy_of_ZrCl2(NEtMe)⁺_into_these_in_ωB97M-V_eV": 2.68}, {"dissociative attachment": "e⁻ + ZrCl2(NEtMe) → ZrCl2⁻ + NEtMe", "eV": {"ωB97M-V": 2.52, "PBE0-D3(BJ)": 2.73, "r²SCAN-D4": 2.62, "B2GP-PLYP-D3(BJ)": 2.75, "CCSD(T)": 2.68}, "agreement": "They agree on its sign, and span 0.23 eV (9% of ωB97M-V's).", "of_which_eV": {"zero-point": -0.13, "spin–orbit": -0.03}, "dissociation_energy_of_ZrCl2(NEtMe)⁻_into_these_in_ωB97M-V_eV": 3.34}, {"dissociative attachment": "e⁻ + ZrCl2(NEtMe) → ZrCl2 + NEtMe⁻", "eV": {"ωB97M-V": 3.51, "PBE0-D3(BJ)": 3.51, "r²SCAN-D4": 3.44, "B2GP-PLYP-D3(BJ)": 3.65, "CCSD(T)": 3.63}, "agreement": "They agree on its sign, and span 0.21 eV (6% of ωB97M-V's).", "of_which_eV": {"zero-point": -0.21, "spin–orbit": -0.01}, "dissociation_energy_of_ZrCl2(NEtMe)⁻_into_these_in_ωB97M-V_eV": 4.33}, {"ion pair": "e⁻ + ZrCl2(NEtMe) → ZrCl2⁻ + NEtMe⁺ (rearranged) + e⁻", "eV": {"ωB97M-V": 7.71, "PBE0-D3(BJ)": 8.01, "r²SCAN-D4": 7.99, "B2GP-PLYP-D3(BJ)": 7.92, "CCSD(T)": 7.9}, "agreement": "They agree on its sign, and span 0.30 eV (4% of ωB97M-V's).", "of_which_eV": {"zero-point": 0.0, "spin–orbit": -0.03}}]}], "notes": ["In ωB97M-V the lowest dissociative ionisation here is e⁻ + ZrCl2(NEtMe) → ZrCl2 + NEtMe⁺ (rearranged) + 2 e⁻, at 9.27 eV. It's the lowest in the other methods too.", "Of the thresholds given, the lowest whose ion keeps its own bonds is e⁻ + ZrCl2(NEtMe) → ZrCl2⁺ + NEtMe + 2 e⁻, at 11.28 eV.", "In ωB97M-V the lowest dissociative attachment here is e⁻ + ZrCl2(NEtMe) → ZrCl(NEtMe) + Cl⁻, at 1.87 eV. It's the lowest in the other methods too."]}, "structures": [{"species": "ZrCl2(NEtMe)", "spin": "doublet", "⟨S²⟩_in_ωB97M-V": 0.75, "in_ωB97X-D3(BJ)": {"parts": [{"part": "Zr", "count": 1, "Hirshfeld_charge_e": 0.52, "Hirshfeld_spin": 0.95}, {"part": "Cl", "count": 2, "distances_Å": {"Zr–Cl": 2.357}, "Hirshfeld_charge_e": -0.23, "Hirshfeld_spin": 0.02}, {"part": "NEtMe", "count": 1, "distances_Å": {"Zr–N": 1.999}, "Hirshfeld_charge_e": -0.05, "Hirshfeld_spin": 0.01}], "angles_degrees": {"Cl–Zr–Cl": [121], "Cl–Zr–N": [118, 121]}, "zero_point_energy_eV": 3.079, "atoms_Å": "Zr 0.000 0.000 0.000; Cl 0.357 2.316 -0.252; Cl 1.706 -1.548 -0.538; C -2.928 1.416 1.014; C -2.984 -0.102 1.097; N -1.740 -0.721 0.670; C -1.769 -2.178 0.747; H -3.880 1.857 1.345; H -2.129 1.824 1.654; H -2.743 1.755 -0.019; H -3.207 -0.414 2.136; H -3.814 -0.483 0.471; H -1.943 -2.523 1.783; H -2.562 -2.599 0.103; H -0.809 -2.610 0.413"}}, {"species": "ZrCl2(NEtMe)⁺", "spin": "singlet", "spins_relaxed": ["singlet", "triplet"], "starts_relaxed": {"by the learned potential": 30, "by DFT": 3}, "in_ωB97X-D3(BJ)": {"parts": [{"part": "Zr", "count": 1, "Hirshfeld_charge_e": 0.85}, {"part": "Cl", "count": 2, "distances_Å": {"Zr–Cl": 2.29}, "Hirshfeld_charge_e": -0.1}, {"part": "NEtMe", "count": 1, "distances_Å": {"Zr–N": 1.922}, "Hirshfeld_charge_e": 0.37}], "angles_degrees": {"Cl–Zr–Cl": [114], "Cl–Zr–N": [107, 109]}, "zero_point_energy_eV": 3.091, "atoms_Å": "Zr 0.000 0.000 0.000; Cl -0.856 1.880 -0.990; Cl 0.981 -1.455 -1.488; C 0.701 -0.985 2.195; C -0.725 -1.562 2.021; N -1.424 -0.946 0.879; C -2.833 -1.277 0.719; H 0.712 0.125 2.330; H 1.437 -1.311 1.425; H 1.147 -1.349 3.131; H -1.287 -1.332 2.940; H -0.665 -2.657 1.908; H -2.956 -2.361 0.563; H -3.399 -0.976 1.615; H -3.240 -0.745 -0.150"}}, {"species": "ZrCl2(NEtMe)⁻", "spin": "singlet", "spins_relaxed": ["singlet", "triplet"], "electronic_energies_of_other_low_spins_over_this_one_eV": {"triplet": {"ωB97M-V": 0.21, "PBE0-D3(BJ)": 0.03, "r²SCAN-D4": 0.0, "B2GP-PLYP-D3(BJ)": 0.28}}, "starts_relaxed": {"by the learned potential": 52, "by DFT": 6}, "in_ωB97X-D3(BJ)": {"parts": [{"part": "Zr", "count": 1, "Hirshfeld_charge_e": 0.02}, {"part": "Cl", "count": 2, "distances_Å": {"Zr–Cl": 2.41}, "Hirshfeld_charge_e": -0.34}, {"part": "NEtMe", "count": 1, "distances_Å": {"Zr–N": 2.047}, "Hirshfeld_charge_e": -0.33}], "angles_degrees": {"Cl–Zr–Cl": [124], "Cl–Zr–N": [115, 120]}, "zero_point_energy_eV": 3.043, "atoms_Å": "Zr 0.000 0.000 0.000; Cl 0.471 2.360 0.130; Cl 1.491 -1.635 -0.977; C -2.994 1.382 0.956; C -3.033 -0.138 1.066; N -1.775 -0.740 0.703; C -1.782 -2.180 0.851; H -3.973 1.821 1.210; H -2.236 1.806 1.634; H -2.729 1.690 -0.069; H -3.307 -0.421 2.107; H -3.849 -0.532 0.421; H -1.995 -2.491 1.895; H -2.538 -2.663 0.194; H -0.801 -2.608 0.582"}}], "notes_on_the_results": {"doubts": ["The methods disagree on the spin of ZrCl(NEtMe): the singlet is lower in ωB97M-V, by up to 0.02 eV. The relaxed ZrCl(NEtMe) is taken as the triplet in every method."]}, "run_times": ["ωB97X-D3(BJ) relaxations of a neutral species, with its vibrations, and its single points in four functionals and with spin–orbit coupling, and its ions at that structure, its Hartree–Fock orbitals and its dipole in small fields, in PySCF, 2 runs (14 to 15 atoms): 1,339 to 1,813 s each on 8 vCPUs (AMD EPYC).", "CCSD(T) in a quadruple-zeta basis, in PySCF, 6 runs (15 atoms): 1,066 to 15,278 s each on 32 vCPUs (AMD EPYC, Intel Xeon).", "search over the ions' shapes, conformers and spins, with the learned potential OrbMol-v2, 4 runs (3 to 15 atoms): 17 to 121 s each on 4 vCPUs (AMD EPYC, Intel Xeon).", "ωB97X-D3(BJ) relaxations of a cation, with its vibrations, and its single points in four functionals and with spin–orbit coupling, in PySCF, 2 runs (14 to 15 atoms): 789 to 837 s each on 8 vCPUs (AMD EPYC, Intel Xeon).", "ωB97X-D3(BJ) relaxations of an anion, with its vibrations, and its single points in four functionals and with spin–orbit coupling, in PySCF, 2 runs (14 to 15 atoms): 1,978 to 2,025 s each on 8 vCPUs (AMD EPYC).", "ωB97X-D3(BJ) relaxations of a cation, with a single point in ωB97M-V, in PySCF (15 atoms): 45 s on 8 vCPUs (AMD EPYC).", "search over shapes, conformers and spins, with the learned potential OrbMol-v2 (14 atoms): 77 s on 4 vCPUs (AMD EPYC).", "CCSD(T) in a quadruple-zeta basis, in PySCF, 6 runs (14 atoms): 3,685 to 7,622 s each on 16 vCPUs (AMD EPYC, Intel Xeon).", "ωB97X-D3(BJ) relaxations of a neutral species, with its vibrations, and its single points in four functionals and with spin–orbit coupling, and its ions at that structure, its Hartree–Fock orbitals and its dipole in small fields, in PySCF, 3 runs (1 to 12 atoms): 20 to 809 s each on 4 vCPUs (AMD EPYC).", "CCSD(T) in a quadruple-zeta basis, in PySCF, 3 runs (1 atoms): 6 to 10 s each on 4 vCPUs (AMD EPYC).", "ωB97X-D3(BJ) relaxations of a cation, with its vibrations, and its single points in four functionals and with spin–orbit coupling, in PySCF, 3 runs (1 to 12 atoms): 14 to 528 s each on 4 vCPUs (AMD EPYC).", "ωB97X-D3(BJ) relaxations of an anion, with its vibrations, and its single points in four functionals and with spin–orbit coupling, in PySCF, 3 runs (1 to 12 atoms): 13 to 595 s each on 4 vCPUs (AMD EPYC).", "CCSD(T) in a quadruple-zeta basis, in PySCF, 6 runs (3 to 12 atoms): 51 to 997 s each on 8 vCPUs (AMD EPYC)."]}